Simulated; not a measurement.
{"formula": "BaCdSbF", "space_group": "P4/nmm", "property": "band gap", "method": {"name": "HSE06, without phonons or spin–orbit coupling, but for the values that name the coupling", "program": "dft"}, "notes": ["The change that spin–orbit coupling makes to the gap is from HSE06 made self-consistent with it.", "In our tests on 16 gaps under 4 eV, HSE06 with the coupling was 0.2 eV narrower than measured on average, and it can be 1 eV narrower in an ionic crystal."], "structure": {"origin_choice": 2, "cell": {"a": 4.595, "c": 9.659}, "sites": [["Ba", "2c", 0.25, 0.25, 0.3601], ["Cd", "2a", 0.75, 0.25, 0], ["Sb", "2c", 0.25, 0.25, 0.8126], ["F", "2b", 0.75, 0.25, 0.5]], "relaxed_in": "r²SCAN+rVV10", "starting_structure": "a measured one from the Crystallography Open Database"}, "values": {"band_gap_eV": 0.87, "gap_type": "direct", "valence_top_at": "Γ", "conduction_bottom_at": "Γ", "least_direct_gap_eV": 0.87, "band_gap_with_spin_orbit_eV": 0.64, "least_direct_gap_with_spin_orbit_eV": 0.64}, "ground_state": {"method": "r²SCAN+rVV10", "program": "dft", "energy_above_hull_meV_per_atom": 0, "band_gap_eV": 0.56, "band_gap_with_spin_orbit_eV": 0.36, "magnetic_order": "none"}, "notes_on_the_results": {"on_the_method": {"known_error": "In our tests on 27 semiconductors to which it gave under 1 eV, HSE06 missed the measured gap by 0.2 eV on average."}}, "run_times": {"this_property": ["HSE06 single point, 2 runs (8 atoms): 9 s (16 k-points) and 14 s (72 k-points) on 16 vCPUs (AMD EPYC).", "HSE06+SOC single point (8 atoms, 16 k-points): 29 s on 16 vCPUs (AMD EPYC).", "Together these used 14 vCPU-minutes."]}}